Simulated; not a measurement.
{"formula": "Ca2AgIn3", "space_group": "Pmm2", "property": "optical response and colour of a metal", "method": {"name": "r²SCAN", "program": "dft", "known_error": "In our tests on 21 metals, its reflectance near 633 nm missed the measured one by 4 percentage points in the median, but by 19 to 28 in copper, TiN and AuAl₂, and in an earlier test by 38 in VN."}, "notes": ["The spectrum is that of independent particles, without local fields or spin–orbit coupling. The free electrons' damping isn't calculated, but taken as 0.1 eV. The transitions between bands are smeared by 0.1 eV, and their lifetimes, which would smooth peaks and dips, are left out.", "A reflectance is a flat surface's at normal incidence, and the colour is that of its mirror reflection in daylight. They and ε are means over polarisations. The film is free-standing and has that mean ε, and the sunlight is AM1.5G. The sphere is far smaller than the wavelength, and a value for a range is a mean over photon energy. The dip is the lowest clear local minimum from 390 to 750 nm, and its place is only rough.", "The lowest plasmon is taken as the first energy at which ε₁ rises through zero with an ε₂ under 2, or under 5 if that zero is sharp. The strongest peak of energy loss can lie far higher. Over 8 eV ε₁ often grazes zero, so the plasmon can be many eV wide, and another zero could have counted. Its energy hasn't been tested against measurement."], "values": {"unscreened_plasma_energy_of_free_electrons_eV": 5.01, "least_unscreened_plasma_energy_over_polarisations_eV": 3.26, "polarisation_of_plasmon_and_onset": "along a", "lowest_plasmon_eV": 11.09, "interband_onset_eV": null, "reflectance_percent": {"450 nm": 54, "550 nm": 59, "633 nm": 65, "650 nm": 67}, "permittivity_at_633_nm": {"ε1": -10, "ε2": 21}, "dip_in_reflectance": {"wavelength_nm": 490, "reflectance_percent": 50}, "interband_ε2": {"0.5 eV": 22, "0.75 eV": 20, "1 eV": 12, "1.25 eV": 14, "1.5 eV": 25, "2 eV": 19, "3 eV": 10, "5 eV": 4.6}, "plasmonic_quality_−ε1/ε2_at_633_nm": 0.48, "colour_CIELAB": {"L*": 81, "a*": 4, "b*": 5, "C*": 6}, "sunlight_absorbed_by_an_opaque_piece_percent": 36, "daylight_through_a_10_nm_film_percent": 28, "width_of_hyperbolic_range_eV": 0.18, "absorption_of_a_small_sphere_in_water_um2_per_um3": {"400 to 700 nm": 22, "700 to 1350 nm": 3.4}, "mean_interband_ε2_from_800_to_2500_nm": 18}, "structure": {"cell": {"a": 3.71, "b": 4.892, "c": 8.536}, "sites": [["Ca", "1a", 0, 0, 0], ["Ca", "1b", 0, 0.5, 0.4796], ["Ag", "1c", 0.5, 0, 0.3185], ["In", "1c", 0.5, 0, 0.6445], ["In", "1d", 0.5, 0.5, 0.1631], ["In", "1d", 0.5, 0.5, 0.8252]], "relaxed_in": "r²SCAN", "starting_structure": "a calculated one from the Alexandria database"}, "ground_state": {"method": "r²SCAN", "program": "dft", "energy_above_hull_meV_per_atom": 23, "magnetic_order": "none"}, "notes_on_the_results": {"notes": ["The free electrons' plasma energy is 5.01 eV (7.2 along a, 3.6 along b and 3.3 along c). The plasmon is given for light polarised along a, where the crystal conducts best. That polarisation's ε₁ first rises through zero at 2.44 eV, but with an ε₂ of 6.5 that is too damped to count as a plasmon. The lowest zero that is sharp, or has little loss, is the plasmon at 11.09 eV.", "Up to 8 eV, the mean ε₂ of the transitions between bands has a local peak of 30 at 1.7 eV. For light polarised along a, the ε₂ of the transitions between bands is already over 1 at 0.3 eV, the lowest energy that is looked at, so no onset is given. A clear window, in which it stays under 1 just above the plasmon, is looked for only where the plasmon lies under 5 eV.", "At 633 nm, by axis, ε is −4.5 + 4.5i along a, −13 + 30i along b and −13 + 29i along c. Depending on the polarisation, it reflects 59% along a, 69% along b and 69% along c, a contrast of 10 points.", "The absorption of a small sphere of it in water has no strong, clear peak between 0.5 and 5 eV, but rises to 110 μm² per μm³ by 5 eV. The sphere's plasmon needs ε₁ near −3.5 and a small ε₂.", "From 1.18 eV to 1.36 eV the crystal is hyperbolic: ε₁ is negative for one polarisation and positive for another, and in both larger in size than ε₂. The loss matters least at 1.28 eV, where ε is −26 + 4.6i along a, 13 + 24i along b and 24 + 19i along c. Its lower end is set by the positive ε₁, and just beyond it ε is 15 + 15i along c. Its upper end is set by the positive ε₁, and just beyond it ε is 29 + 29i along c."]}, "run_times": {"this_property": ["r²SCAN single point with independent-particle optics (6 atoms, 378 k-points, 54 empty bands, k·p interpolation between the k-points): 30 min on 4 vCPUs (AMD EPYC)."]}}